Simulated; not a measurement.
{"formula": "YRhAl2", "space_group": "Cmcm", "property": "relaxed structure and formation energy", "method": {"name": "r²SCAN", "program": "dft", "known_error": "On alloys and other crystals with few anions or none in our tests, it missed measured formation enthalpies by 0.05 eV per atom and volumes by 1.5% on average. Its competing phases and elements may have used any of our builds. Put on one zero, their energies agreed within 0.13 meV per atom in nine of ten, but about one magnetic run in fifty ended in another state."}, "notes": ["A learned potential took the relaxation's first steps, and DFT finished it. No distortion of lower symmetry was looked for, except any that an order of spins or orbitals brings, so the crystal may be unstable against one.", "The hull is built from a list of measured and predicted phases of these elements, in the same method. Most of those were relaxed by a learned potential and then loosely by DFT, which in a few left the potential's cell as it was.", "In our tests the cohesive energies of 22 transition metals missed by 0.4 eV per atom on average, and a compound carries its elements' errors in proportion.", "The states at the Fermi level are averaged over about 0.1 eV.", "The formation energy is relative to hcp Y (ferromagnetic in r²SCAN, unlike the real metal; the moments lower that metal by about 40 meV per Y atom), fcc Rh and fcc Al.", "Our list of phases has no other structure of this formula, so none was compared."], "structure": {"cell": {"a": 4.182, "b": 10.115, "c": 7.116}, "sites": [["Y", "4c", 0, 0.0634, 0.25], ["Rh", "4c", 0, 0.7862, 0.25], ["Al", "8f", 0, 0.3434, 0.0558]], "relaxed_in": "r²SCAN", "before_relaxation": {"source": "a calculated one from the Open Quantum Materials Database", "space_group": "Cmcm", "cell": {"a": 4.215, "b": 10.072, "c": 7.13}, "sites": [["Y", "4c", 0, 0.0662, 0.25], ["Rh", "4c", 0, 0.787, 0.25], ["Al", "8f", 0, 0.3484, 0.0553]]}}, "values": {"formation_energy_eV_per_atom": -0.882, "energy_above_hull_meV_per_atom": 13, "cohesive_energy_eV_per_atom": 5.07, "band_gap_eV": 0.0, "states_at_fermi_level_per_eV_per_atom": 0.61, "unenhanced_sommerfeld_coefficient_mJ_per_K2_per_mol_of_atoms": 1.43, "density_g_per_cm3": 5.42, "volume_Å3_per_atom": 18.81, "magnetic_order": "none", "dimensions_of_bonding": 3, "is_polar": false, "nearest_neighbours_Å": {"Rh–Al": 2.54, "Y–Rh": 2.8}, "neighbours": {"Y": "3 Rh (1 at 2.80 and 2 at 3.07 Å) and 10 Al (2 at 3.15, 4 at 3.16 and 4 at 3.35 Å)", "Rh": "6 Al (2 at 2.54 and 4 at 2.57 Å) and 3 Y (1 at 2.80 and 2 at 3.07 Å)", "Al": "3 Rh (1 at 2.54 and 2 at 2.57 Å), 4 Al (1 at 2.76, 2 at 2.93 and 1 at 3.27 Å) and 5 Y (1 at 3.15, 2 at 3.16 and 2 at 3.35 Å)"}, "shortest_distances_of_other_pairs_Å": {"Y–Y": 3.78}, "lowest_mixture_of_other_formulas": [{"formula": "Y2Rh3Al9", "space_group": "Cmcm", "share_of_atoms": 0.438, "formation_energy_eV_per_atom": -0.894, "structure_is_from": "the Materials Project"}, {"formula": "YRhAl", "space_group": "Pnma", "share_of_atoms": 0.375, "formation_energy_eV_per_atom": -0.956, "structure_is_by_analogy": true}, {"formula": "Y2RhAl3", "space_group": "P6_3/mmc", "share_of_atoms": 0.188, "formation_energy_eV_per_atom": -0.781, "structure_is_from": "Alexandria"}], "energy_above_that_mixture_meV_per_atom": 13}, "notes_on_the_results": {"notes": ["The relaxed crystal is itself among the listed phases, one built by analogy with a form of YCoAl₂.", "No lower state came from starting with parallel or opposed spins."]}, "run_times": {"relaxation_and_ground_state": ["The learned potential PET-MAD, first guess at the structure, which DFT may not use (8 atoms): 18 s on 4 vCPUs (AMD EPYC).", "r²SCAN single point, 9 runs (8 atoms): from 7 s (240 k-points, light settings) to 18 s (240 k-points, spin-polarised, light settings) on 4 vCPUs (AMD EPYC), summing to 1.8 min.", "r²SCAN single point, 4 runs (16 atoms, spin-polarised, light settings): from 8 s to 15 s (both of those: 120 k-points) on 16 vCPUs (AMD EPYC), summing to 41 s.", "r²SCAN relaxation (8 atoms, 240 k-points, 6 steps): 12 s on 16 vCPUs (AMD EPYC).", "r²SCAN single point with band energies (8 atoms, 288 k-points, bands at 244 k-points): 8 s on 16 vCPUs (AMD EPYC).", "Together these used 25 vCPU-minutes."]}}